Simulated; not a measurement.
{"formula": "AlPS4", "space_group": "P-42c", "property": "dielectric response", "method": {"name": "r²SCAN perturbation theory for the field, and r²SCAN+rVV10 finite displacements for the vibrations, at 0 K", "program": "dft", "known_error": "In our tests against measurements, in r²SCAN, electronic permittivities of main-group and closed-shell compounds were typically 4% too high (65 crystals), and static ones under 20 were 4% off (85, mostly measured at room temperature)."}, "notes": ["The indices and the reflectance, at normal incidence, hold well below the gap and above the vibrations, and the polarisability is by Clausius and Mossotti's relation. A single permittivity is a mean over directions, and the single index and the reflectance follow from the mean electronic permittivity. The principal indices are listed lowest first, and the birefringence is their spread.", "Tensors have x along a and y in the plane of a and b, and a Born tensor is that of the atom at its site's listed position, with a row for each direction of the field.", "The listed frequencies are harmonic, at Γ and transverse, with each degenerate set given once. Stability away from Γ wasn't calculated.", "The static permittivity is for a cell that keeps its shape, so it leaves out any part from a piezoelectric strain.", "The remaining notes are on the crystal's structure and ground state.", "The gap in r²SCAN+rVV10 is typically 20 to 30% too narrow, by our tests."], "structure": {"cell": {"a": 5.678, "c": 8.968}, "sites": [["Al", "2a", 0, 0, 0.25], ["P", "2b", 0.5, 0, 0.25], ["S", "8n", 0.2042, 0.2764, 0.6235]], "relaxed_in": "r²SCAN+rVV10", "starting_structure": "a calculated one from the Materials Project"}, "values": {"static_permittivity": 5.45, "electronic_permittivity": 4.14, "ionic_permittivity": 1.31, "refractive_index": 2.04, "principal_refractive_indices": [2.009, 2.049, 2.049], "birefringence": 0.04, "reflectance_below_the_gap": 0.116, "electronic_polarisability_Å3_per_formula_unit": 17.7, "static_permittivity_tensor": [[5.76, 0, 0], [0, 5.76, 0], [0, 0, 4.85]], "electronic_permittivity_tensor": [[4.2, 0, 0], [0, 4.2, 0], [0, 0, 4.04]], "born_charges_e": [{"site": "Al", "mean": 2.2, "tensor": [[3.75, 0, 0], [0, 1.14, 0], [0, 0, 1.72]]}, {"site": "P", "mean": 2.54, "tensor": [[4.24, 0, 0], [0, 1.44, 0], [0, 0, 1.95]]}, {"site": "S", "mean": -1.19, "tensor": [[-0.7, 0.1, 0.18], [0.12, -1.94, -0.14], [0.32, -0.12, -0.92]]}], "infrared_active_frequencies_cm-1": [67, 77, 130, 133, 210, 228, 340, 388, 393, 449, 560, 571, 597], "permittivity_that_each_adds": [0.02, 0.0, 0.14, 0.07, 0.01, 0.0, 0.01, 0.02, 0.01, 0.84, 0.11, 0.07, 0.01], "other_optical_frequencies_cm-1": [70, 142, 145, 153, 212, 348, 348, 390, 426, 426, 582], "highest_polar_longitudinal_frequency_cm-1": 599}, "ground_state": {"method": "r²SCAN+rVV10", "program": "dft", "energy_above_hull_meV_per_atom": 0, "magnetic_order": "none"}, "notes_on_the_results": {"notes": ["Of the 1.31 that the ions add to the mean permittivity, 0.84 comes from the vibration at 449 cm⁻¹ (kinetic energy 45% Al, 32% S and 22% P), 0.14 from that at 130 cm⁻¹ (64% S and 33% Al) and 0.11 from that at 560 cm⁻¹ (52% P and 40% S). The polar vibrations' mean frequency, weighted by what each adds and taken over inverse squares, is 272 cm⁻¹. That leaves out those under 130 cm⁻¹, which together add only 0.03.", "The lowest optical vibration's kinetic energy is 73% S, 14% P and 13% Al, and the highest one's 50% P, 28% S and 22% Al."]}, "run_times": {"this_property": ["r²SCAN+rVV10 finite-difference Γ-point phonons with their ground state (12 atoms, 36 k-points): 3.0 min on 16 vCPUs (AMD EPYC).", "r²SCAN DFPT permittivity and Born charges with their ground state (12 atoms, 36 k-points, 144-point k-mesh for the field's response in a reduced basis): 56 s on 16 vCPUs (AMD EPYC).", "Together these used 62 vCPU-minutes."]}}